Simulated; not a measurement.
{"formula": "Y3Mg2Ag3", "space_group": "Immm", "property": "relaxed structure and formation energy", "method": {"name": "r²SCAN", "program": "dft", "known_error": "On alloys and other crystals with few anions or none in our tests, it missed measured formation enthalpies by 0.05 eV per atom and volumes by 1.5% on average. Its competing phases and elements may have used any of our builds. Put on one zero, their energies agreed within 0.13 meV per atom in nine of ten, but about one magnetic run in fifty ended in another state."}, "notes": ["A learned potential took the relaxation's first steps, and DFT finished it. No distortion of lower symmetry was looked for, except any that an order of spins or orbitals brings, so the crystal may be unstable against one.", "The hull is built from a list of measured and predicted phases of these elements, in the same method. Most of those were relaxed by a learned potential and then loosely by DFT, which in a few left the potential's cell as it was.", "In our tests the cohesive energies of 22 transition metals missed by 0.4 eV per atom on average, and a compound carries its elements' errors in proportion.", "The states at the Fermi level are averaged over about 0.1 eV.", "A label such as Y1 counts that element's sites, in the structure's order.", "The formation energy is relative to hcp Y (ferromagnetic in r²SCAN, unlike the real metal; the moments lower that metal by about 40 meV per Y atom), hcp Mg and fcc Ag.", "Our list of phases has no other structure of this formula, so none was compared."], "values": {"formation_energy_eV_per_atom": -0.223, "energy_above_hull_meV_per_atom": 70, "cohesive_energy_eV_per_atom": 3.27, "band_gap_eV": 0.0, "states_at_fermi_level_per_eV_per_atom": 0.52, "unenhanced_sommerfeld_coefficient_mJ_per_K2_per_mol_of_atoms": 1.22, "density_g_per_cm3": 5.6, "volume_Å3_per_atom": 23.67, "magnetic_order": "none", "dimensions_of_bonding": 3, "is_polar": false, "nearest_neighbours_Å": {"Mg–Ag": 2.85, "Y–Ag": 3.09}, "neighbours": {"Y1": "8 Ag (4 at 3.14 and 4 at 3.16 Å) and 6 Y (2 at 3.56 and 4 at 3.61 Å)", "Y2": "6 Ag (2 at 3.09 and 4 at 3.14 Å), 4 Mg (2 at 3.43 and 2 at 3.46 Å) and 4 Y (2 at 3.56 and 2 at 3.61 Å)", "Mg": "2 Ag at 2.85 Å (77° apart), 6 Mg (4 at 3.20 and 2 at 3.56 Å) and 4 Y (2 at 3.43 and 2 at 3.46 Å)", "Ag1": "8 Y (4 at 3.09 and 4 at 3.14 Å) and 6 Ag (2 at 3.56 and 4 at 3.67 Å)", "Ag2": "2 Mg at 2.85 Å (77° apart), 6 Y (4 at 3.14 and 2 at 3.16 Å) and 4 Ag (2 at 3.56 and 2 at 3.67 Å)"}, "lowest_mixture_of_other_formulas": [{"formula": "YMgAg", "space_group": "P-62m", "share_of_atoms": 0.75, "formation_energy_eV_per_atom": -0.284, "structure_is_from": "the Materials Project"}, {"formula": "YAg", "space_group": "Pm-3m", "share_of_atoms": 0.25, "formation_energy_eV_per_atom": -0.323, "structure_is_from": "the Materials Project"}], "energy_above_that_mixture_meV_per_atom": 70}, "structure": {"cell": {"a": 3.564, "b": 5.166, "c": 20.571}, "sites": [["Y", "2a", 0, 0, 0], ["Y", "4j", 0.5, 0, 0.3773], ["Mg", "4i", 0, 0, 0.2347], ["Ag", "2c", 0.5, 0.5, 0], ["Ag", "4j", 0.5, 0, 0.1266]], "relaxed_in": "r²SCAN", "before_relaxation": {"source": "a calculated one from the Alexandria database", "space_group": "Immm", "cell": {"a": 3.559, "b": 5.213, "c": 20.66}, "sites": [["Y", "2a", 0, 0, 0], ["Y", "4j", 0.5, 0, 0.3759], ["Mg", "4i", 0, 0, 0.2351], ["Ag", "2c", 0.5, 0.5, 0], ["Ag", "4j", 0.5, 0, 0.1263]]}}, "notes_on_the_results": {"notes": ["No lower state came from starting with parallel or opposed spins."]}, "run_times": {"relaxation_and_ground_state": ["The learned potential PET-MAD, first guess at the structure, which DFT may not use (8 atoms): 11 s on 4 vCPUs (Intel Xeon).", "r²SCAN single point, 9 runs (8 atoms): from 9 s (200 k-points, light settings) to 34 s (160 k-points, spin-polarised, light settings) on 4 vCPUs, summing to 3.4 min.", "r²SCAN single point, 4 runs (16 atoms, spin-polarised, light settings): from 11 s (100 k-points) to 15 s (80 k-points) on 16 vCPUs (AMD EPYC), summing to 53 s.", "r²SCAN relaxation (8 atoms, 192 k-points, 4 steps): 7 s on 16 vCPUs (AMD EPYC).", "r²SCAN single point with band energies (8 atoms, 336 k-points, bands at 229 k-points): 13 s on 16 vCPUs (AMD EPYC).", "Together these used 34 vCPU-minutes."]}}